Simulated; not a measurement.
{"material": "amorphous SiO₂/largely crystalline HfO₂ with an oxide layer of 50% Ba and 50% Ta", "family": "dipole layers between amorphous silica and largely crystalline hafnia", "design": {"dopant": "Ta", "codopant": "Ba", "share": 50}, "added_cations_1e14_per_cm2": {"Ba": 3.63, "Ta": 3.63}, "method": "Learned potentials made this structure. NEP89 quenched the two films, and PET-MAD relaxed them, and then, with every mass set to 25 u, melted the middle of the stack at 5000 K, held it at 3200 K for 4.5 ps, cooled it to 1400 K in 9 ps and then to 100 K, and relaxed it. r²SCAN at 500 eV (PAW, Γ point, dipole correction) then relaxed it for up to 12 steps, towards 0.12 eV/Å. Atoms tagged 0 stayed where the potentials put them, and those tagged 2 moved as one body. The undoped stacks' and crystalline oxides' values were calculated beforehand in the DFT code, with the same PAW files. A threshold shift is the vacuum step of a blank, which is the same stack with a layer of HfO₂, less this stack's.", "check_against_measurements": "This method missed its check: for six elements, differences between mean shifts were 0.32 V off, where 0.25 was allowed and predicting no change gives 0.44. That supports a large change's direction, and not its size. The other quantities are unchecked. No measured shift was compared for Ba.", "limits": "There is no silicon channel, gate metal or fixed charge, and the layer was put at the interface by hand. The potentials have no explicit long-range electrostatics. PET-MAD's energies favour large dipoles more than r²SCAN's do, so it probably exaggerates differences between layers. The slab's free faces can set its gap. The melt's height is fixed by an assumed volume for each oxide, which the added thickness mostly repeats.", "note": "This is one small glass. Its step scatters from glass to glass by 0.6 to 1.2 V, depending on the layer, so only the mean of many is a prediction. A state's shares are as the DFT code divides it among the atoms, and another division would give other shares.", "zero_of_the_shifts": "The blank only adds HfO₂ to HfO₂, which should shift nothing, yet its vacuum step lies 0.26 ± 0.05 V from that of the stack with no layer, for an unknown cause. So the zero of these shifts is unsure by about that much, and those from the blank were mostly more negative than the measured ones.", "threshold_shift_of_all_cells_V": {"mean": -0.731, "standard_error": 0.082, "cells": 128, "mean_from_the_stack_with_no_layer": -0.466}, "r2SCAN": {"vacuum_step_hafnia_less_silica_eV": -0.936, "slab_gap_eV": 3.588, "highest_filled_state_shares": {"O": 0.94, "Si": 0.05, "Hf": 0.0, "Ba": 0.01, "Ta": 0.0}, "lowest_empty_state_shares": {"O": 0.35, "Si": 0.01, "Hf": 0.02, "Ba": 0.01, "Ta": 0.61}, "threshold_shift_V": -0.34, "largest_force_left_eV_per_angstrom": 0.077, "dopants": {"Ba": {"effective_coordination_number": 5.64, "oxygen_bond_angstrom": 2.687, "share_of_its_oxygens_on_Si": 0.55, "share_of_its_oxygens_on_Hf": 0.36}, "Ta": {"effective_coordination_number": 4.9, "oxygen_bond_angstrom": 1.924, "share_of_its_oxygens_on_Si": 0.29, "share_of_its_oxygens_on_Hf": 0.47}}, "Si_O_Si_bridges": 43, "oxygens_on_one_Si": 10, "O_O_bonds": 0}, "structure_from_the_learned_potentials": {"cell_angstrom": [10.5, 10.5, 30.0], "elements": "O O O O O O Si O Si Si Si O O O O O Si Si Si O O O O O O Si Si Si O O O Si O O O O Si O O O O Si O O O O Si Si O O Si Si O O Si O O O O O Si Si Si Si O O O Si O O O Si O O Hf O O Hf Hf Hf O O O Hf O O O O Hf O O O Hf O O Hf O O O O Hf O Hf O O Hf O O O O O O Hf Hf Hf O Hf Hf O O O Hf Hf O Hf O O O Hf O Hf O O O O O O O O Hf Hf O O Hf O O O Ba Ta Ta O O Ba Ta Ta O O O O O O O Ba O Ba O", "tags": "0100011001001011101011011001110111101000011011110111000011000001101010102222111211211221221221212221112212222111221111111222111212112121212222111111111111111111111111", "positions_angstrom": [[2.609, 7.785, 8.381], [8.18, 8.401, 11.803], [5.663, 5.964, 8.598], [4.306, 8.141, 6.432], [8.296, 1.01, 6.269], [7.817, 6.924, 9.796], [10.353, 2.801, 14.15], [8.242, 5.737, 7.592], [5.286, 4.387, 8.531], [0.022, 5.089, 11.956], [10.488, 8.053, 6.546], [6.395, 3.799, 7.522], [3.94, 2.646, 12.149], [2.153, 3.563, 5.812], [5.211, 3.696, 9.993], [1.07, 9.812, 9.694], [4.05, 2.702, 10.527], [8.825, 5.439, 6.106], [1.288, 8.21, 9.247], [3.838, 4.085, 7.869], [5.553, 1.39, 13.837], [2.618, 3.127, 9.903], [0.274, 1.742, 6.102], [10.122, 3.866, 12.931], [6.954, 10.28, 15.502], [6.728, 1.001, 6.599], [0.624, 3.317, 6.347], [4.169, 8.108, 14.164], [9.275, 6.054, 11.742], [9.234, 0.1, 10.836], [6.477, 1.127, 8.227], [5.638, 0.307, 9.353], [1.17, 6.023, 12.669], [6.645, 10.233, 10.478], [9.897, 7.645, 15.0], [6.797, 8.0, 7.616], [1.038, 3.345, 9.515], [1.538, 8.068, 6.028], [9.853, 0.628, 8.297], [2.889, 5.972, 6.357], [6.051, 10.086, 6.175], [1.533, 7.596, 12.344], [0.496, 1.897, 10.108], [4.785, 4.361, 5.452], [5.333, 9.163, 13.634], [4.456, 1.184, 10.065], [6.309, 10.451, 14.062], [10.374, 0.44, 9.76], [9.567, 6.902, 5.808], [0.475, 4.505, 10.483], [7.892, 9.936, 11.489], [7.886, 6.834, 11.401], [9.976, 4.324, 5.777], [4.895, 9.647, 8.497], [7.15, 6.618, 8.41], [6.222, 2.207, 5.615], [5.42, 4.746, 19.049], [1.529, 7.517, 10.677], [7.487, 4.775, 5.343], [0.604, 3.731, 7.901], [3.409, 4.463, 6.335], [5.507, 8.925, 7.178], [6.265, 3.812, 5.902], [4.331, 2.426, 13.736], [3.062, 7.972, 12.962], [0.049, 7.833, 8.198], [0.15, 1.354, 13.544], [2.859, 7.511, 6.797], [6.696, 6.245, 12.214], [9.984, 9.557, 6.197], [9.129, 2.634, 15.282], [9.77, 0.587, 6.69], [8.859, 3.606, 22.643], [1.866, 8.857, 22.65], [7.109, 10.271, 23.128], [3.609, 1.211, 24.657], [0.003, 4.854, 20.969], [3.467, 0.717, 18.961], [1.679, 3.672, 20.518], [5.361, 2.358, 24.231], [8.717, 4.775, 18.92], [3.61, 10.075, 20.925], [3.614, 8.902, 24.608], [0.173, 0.968, 19.008], [2.08, 2.218, 19.213], [1.862, 6.135, 22.84], [7.112, 6.462, 24.652], [0.881, 1.183, 16.935], [7.111, 5.021, 23.127], [1.862, 3.607, 22.645], [2.052, 6.031, 15.276], [5.364, 3.604, 22.644], [3.61, 10.27, 23.131], [9.131, 10.162, 18.845], [8.861, 8.855, 22.646], [6.991, 6.01, 18.472], [0.112, 6.462, 24.654], [5.359, 0.884, 22.842], [7.111, 1.212, 24.653], [10.467, 2.338, 20.525], [10.346, 6.089, 19.124], [0.151, 4.775, 17.398], [8.86, 2.359, 24.228], [3.612, 3.653, 24.602], [1.848, 5.309, 19.304], [1.863, 7.606, 24.232], [1.861, 0.885, 22.842], [0.11, 1.213, 24.655], [3.613, 6.46, 24.653], [7.262, 2.286, 20.315], [7.08, 9.584, 20.886], [4.799, 1.909, 19.693], [0.111, 10.272, 23.131], [3.611, 5.021, 23.126], [9.007, 8.909, 20.398], [1.731, 10.098, 18.991], [5.601, 3.461, 20.57], [4.636, 8.161, 17.353], [7.17, 4.799, 21.068], [4.66, 6.579, 14.55], [3.564, 7.39, 21.018], [5.362, 7.607, 24.228], [1.861, 2.358, 24.23], [0.11, 8.903, 24.606], [3.749, 6.03, 19.47], [0.153, 10.094, 20.998], [5.028, 9.72, 18.654], [8.861, 0.882, 22.84], [1.955, 8.692, 20.455], [5.359, 8.856, 22.643], [5.217, 8.79, 20.564], [8.459, 7.223, 19.362], [5.362, 6.133, 22.838], [3.69, 1.108, 17.034], [7.108, 8.904, 24.603], [5.584, 7.209, 19.426], [7.111, 3.655, 24.604], [3.056, 7.858, 18.667], [0.108, 3.654, 24.601], [0.111, 5.022, 23.127], [8.862, 7.607, 24.231], [8.862, 6.134, 22.84], [0.279, 7.611, 20.401], [8.772, 3.485, 20.525], [0.678, 8.833, 12.827], [3.034, 3.761, 16.747], [9.389, 5.168, 15.366], [6.918, 0.935, 17.981], [2.293, 2.12, 16.154], [9.058, 3.818, 16.855], [7.542, 0.056, 12.952], [0.214, 7.305, 17.548], [2.024, 0.33, 12.283], [0.258, 6.36, 15.929], [3.666, 5.218, 15.64], [3.759, 8.69, 15.634], [4.145, 6.088, 17.229], [3.625, 4.476, 20.969], [1.118, 3.284, 15.052], [9.223, 2.334, 18.1], [3.072, 1.615, 14.415], [4.501, 3.851, 14.473], [9.63, 10.132, 15.076], [7.32, 4.539, 16.898], [7.372, 6.526, 14.579], [6.48, 7.348, 17.036]]}, "structure_after_r2SCAN": {"cell_angstrom": [10.5, 10.5, 30.0], "elements": "O O O O O O Si O Si Si Si O O O O O Si Si Si O O O O O O Si Si Si O O O Si O O O O Si O O O O Si O O O O Si Si O O Si Si O O Si O O O O O Si Si Si Si O O O Si O O O Si O O Hf O O Hf Hf Hf O O O Hf O O O O Hf O O O Hf O O Hf O O O O Hf O Hf O O Hf O O O O O O Hf Hf Hf O Hf Hf O O O Hf Hf O Hf O O O Hf O Hf O O O O O O O O Hf Hf O O Hf O O O Ba Ta Ta O O Ba Ta Ta O O O O O O O Ba O Ba O", "tags": "0100011001001011101011011001110111101000011011110111000011000001101010102222111211211221221221212221112212222111221111111222111212112121212222111111111111111111111111", "positions_angstrom": [[2.609, 7.785, 8.381], [8.179, 8.354, 11.821], [5.663, 5.964, 8.598], [4.306, 8.141, 6.432], [8.296, 1.01, 6.269], [7.87, 6.972, 9.754], [10.349, 2.705, 14.026], [8.242, 5.737, 7.592], [5.286, 4.387, 8.531], [-0.017, 5.037, 11.899], [10.488, 8.053, 6.546], [6.395, 3.799, 7.522], [3.896, 2.676, 12.1], [2.153, 3.563, 5.812], [5.219, 3.689, 9.983], [1.1, 9.815, 9.666], [4.053, 2.69, 10.491], [8.825, 5.439, 6.106], [1.282, 8.21, 9.232], [3.838, 4.085, 7.869], [5.554, 1.375, 13.698], [2.625, 3.072, 9.842], [0.274, 1.742, 6.102], [10.118, 3.744, 12.786], [6.864, 10.214, 15.407], [6.728, 1.001, 6.599], [0.624, 3.317, 6.347], [4.175, 8.097, 13.998], [9.194, 5.957, 11.726], [9.26, 0.035, 10.814], [6.477, 1.127, 8.227], [5.661, 0.288, 9.352], [1.104, 5.989, 12.628], [6.677, 10.168, 10.436], [9.796, 7.535, 14.823], [6.797, 8.0, 7.616], [1.042, 3.326, 9.497], [1.538, 8.068, 6.028], [9.853, 0.628, 8.297], [2.889, 5.972, 6.357], [6.051, 10.086, 6.175], [1.492, 7.556, 12.299], [0.486, 1.895, 10.109], [4.785, 4.361, 5.452], [5.309, 9.169, 13.439], [4.497, 1.169, 10.082], [6.284, 10.429, 13.947], [10.389, 0.432, 9.753], [9.567, 6.902, 5.808], [0.496, 4.516, 10.428], [7.914, 9.886, 11.461], [7.859, 6.812, 11.351], [9.976, 4.324, 5.777], [4.895, 9.647, 8.497], [7.15, 6.618, 8.41], [6.222, 2.207, 5.615], [5.408, 4.73, 18.835], [1.464, 7.484, 10.642], [7.487, 4.775, 5.343], [0.604, 3.731, 7.901], [3.409, 4.463, 6.335], [5.507, 8.925, 7.178], [6.265, 3.812, 5.902], [4.339, 2.42, 13.661], [3.047, 7.943, 12.823], [0.049, 7.833, 8.198], [0.182, 1.249, 13.464], [2.859, 7.511, 6.797], [6.602, 6.234, 12.062], [9.984, 9.557, 6.197], [9.107, 2.539, 15.136], [9.77, 0.587, 6.69], [8.852, 3.586, 22.424], [1.859, 8.837, 22.431], [7.102, 10.25, 22.909], [3.602, 1.191, 24.438], [-0.009, 4.852, 20.751], [3.465, 0.712, 18.778], [1.676, 3.675, 20.298], [5.354, 2.338, 24.012], [8.717, 4.766, 18.705], [3.602, 10.064, 20.713], [3.607, 8.882, 24.389], [0.165, 0.938, 18.842], [2.08, 2.225, 18.986], [1.855, 6.115, 22.621], [7.105, 6.441, 24.433], [0.868, 1.148, 16.769], [7.103, 5.0, 22.908], [1.854, 3.587, 22.426], [2.068, 6.056, 15.116], [5.357, 3.584, 22.425], [3.603, 10.25, 22.912], [9.13, 10.129, 18.618], [8.853, 8.835, 22.427], [6.987, 5.99, 18.292], [0.105, 6.441, 24.435], [5.352, 0.863, 22.623], [7.104, 1.192, 24.434], [10.48, 2.342, 20.333], [10.341, 6.089, 18.918], [0.146, 4.747, 17.21], [8.853, 2.338, 24.009], [3.605, 3.633, 24.383], [1.845, 5.317, 19.103], [1.856, 7.586, 24.013], [1.854, 0.865, 22.623], [0.103, 1.193, 24.436], [3.606, 6.439, 24.434], [7.258, 2.294, 20.098], [7.074, 9.576, 20.67], [4.789, 1.886, 19.545], [0.104, 10.252, 22.912], [3.604, 5.0, 22.907], [8.996, 8.897, 20.184], [1.735, 10.096, 18.791], [5.592, 3.457, 20.361], [4.669, 8.165, 17.156], [7.17, 4.804, 20.838], [4.66, 6.577, 14.387], [3.57, 7.373, 20.826], [5.355, 7.587, 24.009], [1.854, 2.338, 24.011], [0.103, 8.883, 24.387], [3.746, 6.03, 19.271], [0.134, 10.101, 20.773], [5.033, 9.722, 18.449], [8.854, 0.862, 22.621], [1.963, 8.676, 20.234], [5.352, 8.835, 22.424], [5.214, 8.782, 20.35], [8.454, 7.214, 19.162], [5.355, 6.112, 22.619], [3.717, 1.136, 16.866], [7.101, 8.884, 24.384], [5.585, 7.207, 19.212], [7.104, 3.634, 24.385], [3.068, 7.879, 18.488], [0.101, 3.634, 24.382], [0.104, 5.002, 22.908], [8.854, 7.587, 24.012], [8.855, 6.114, 22.621], [0.276, 7.619, 20.175], [8.776, 3.476, 20.308], [0.661, 8.793, 12.82], [3.0, 3.797, 16.607], [9.414, 5.044, 15.15], [6.907, 0.938, 17.799], [2.279, 2.128, 16.046], [9.049, 3.784, 16.678], [7.562, 0.049, 12.898], [0.209, 7.266, 17.324], [2.088, 0.249, 12.253], [0.241, 6.288, 15.721], [3.666, 5.218, 15.5], [3.766, 8.71, 15.454], [4.146, 6.112, 17.067], [3.623, 4.466, 20.756], [1.102, 3.257, 14.911], [9.227, 2.32, 17.946], [3.073, 1.619, 14.321], [4.572, 3.834, 14.399], [9.62, 10.032, 15.01], [7.312, 4.525, 16.705], [7.331, 6.33, 14.439], [6.491, 7.313, 16.835]]}, "run_times": ["melt and quench of 2 cells with the learned potential PET-MAD, 64 runs (166 atoms): 1,967 to 9,373 s each on 4 vCPUs (AMD EPYC, Intel Xeon).", "r²SCAN relaxation, 128 runs (166 atoms): 128 to 1,095 s each on 16 vCPUs (AMD EPYC, Intel Xeon).", "HSE06 single point, 4 runs (166 atoms): 546 to 1,048 s each on 16 vCPUs (AMD EPYC, Intel Xeon)."]}